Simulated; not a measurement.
{"formula": "C12H8N2O4Zn", "space_group": "Fdd2", "property": "spin–orbit splittings at the band edges", "method": {"name": "r²SCAN with spin–orbit coupling", "program": "dft", "known_error": "In our tests on 11 semiconductors with no atom heavier than tellurium, r²SCAN's split-off energies were typically 5% under the measured ones (in Carrier and Wei, arXiv:cond-mat/0403409), while its gaps are usually too narrow, and its spin splittings have had only one test against measurement (Sakano et al., arXiv:1205.3005)."}, "notes": ["The bands, and so the gap, were made self-consistent with spin–orbit coupling, with no atom moved.", "Coordinates of k are in the reciprocal axes of the conventional cell.", "The remaining notes are on the crystal's structure and ground state.", "The gap in r²SCAN+rVV10 is typically 20 to 30% too narrow, by our tests."], "values": {"r²SCAN_gap_without_the_coupling_eV": 3.37, "r²SCAN_gap_with_the_coupling_eV": 3.37, "valence_top_at": "Γ", "conduction_bottom_at": "zone-boundary point k = (0, 1, 0)", "valence_spin_splitting_meV": 0, "valence_spin_splitting_coefficient_α_eV_Å": "under 0.05", "conduction_spin_splitting_meV": 0}, "structure": {"cell": {"a": 12.636, "b": 19.522, "c": 8.938}, "sites": [["N", "16b", 0.0919, 0.0616, 0], ["H", "16b", -0.0005, 0.1475, 0.0349], ["H", "16b", 0.0269, 0.0759, 0.5079], ["H", "16b", 0.0545, 0.2319, 0.209], ["H", "16b", 0.1166, 0.2245, 0.8846], ["Zn", "8a", 0, 0, 0.1356], ["C", "16b", 0.0025, 0.3244, 0.1005], ["C", "16b", 0.0248, 0.3935, 0.0784], ["C", "16b", 0.071, 0.1286, 0.9816], ["C", "16b", 0.0708, 0.2856, 0.1877], ["C", "16b", 0.0938, 0.2088, 0.5366], ["C", "16b", 0.1135, 0.4209, 0.1479], ["O", "16b", 0.1058, 0.4263, 0.6858], ["O", "16b", 0.1211, 0.2667, 0.5819]], "relaxed_in": "r²SCAN+rVV10", "starting_structure": "a measured one from the Crystallography Open Database"}, "ground_state": {"method": "r²SCAN+rVV10", "program": "dft", "energy_above_hull_meV_per_atom": 208, "magnetic_order": "none"}, "notes_on_the_results": {"notes": ["Without the coupling, neither edge is a threefold level that lies clear of the other bands, so no split-off energy is given.", "Spins at the valence edge: the band's two branches lie within 1 meV of each other. Near Γ they have no splitting that is linear in k, or one with a coefficient under 0.05 eV Å.", "Spins at the conduction edge: the band's two branches lie within 1 meV of each other. At the zone-boundary point k = (0, 1, 0) the level is fourfold, or nearly, so no one linear coefficient describes it.", "The remaining notes are on the crystal's structure and ground state.", "Its volume ends 6% smaller than in the measured structure from which it began. The calculation leaves out thermal and zero-point expansion."]}, "run_times": {"this_property": ["r²SCAN single point, 2 runs (54 atoms): 12 s (3×3×3 k-mesh) and 22 s (75 k-points) on 16 vCPUs (AMD EPYC).", "r²SCAN single point with band energies, 2 runs (54 atoms, 3×3×3 k-mesh): 19 s (bands at 18 k-points) and 34 s (bands at 54 k-points) on 16 vCPUs (AMD EPYC).", "r²SCAN+SOC single point with band energies (54 atoms, 3×3×3 k-mesh, with a search for the band edges over many further k-points): 1.7 min on 16 vCPUs (AMD EPYC).", "Together these used 51 vCPU-minutes."]}}